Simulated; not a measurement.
{"formula": "K3Sc3HfS8", "space_group": "R-3m", "property": "orbital make-up of the electronic states", "method": {"name": "r²SCAN, with Löwdin's projections of the states", "program": "our DFT code", "known_error": "In our tests on 61 crystals, our DFT code and VASP agreed within 0.05 eV on a centre and 1 point on a share nine times in ten, but another choice of orbitals often changes a share by 10 to 60% of itself, and typically moves a centre by 0.1 eV, or by 0.3 for an early metal's d and 0.7 for a metal's p."}, "notes": ["Our DFT code projects the states on free atoms' orbitals, made orthogonal by Löwdin's method, and our own script averages over energy, so counts and shares are approximate.", "A shell's centre is the mean energy of the middle 80% of its filled states, over all its element's atoms, and its marks are the means around their 10% and 90% points. Its count includes its share of the bonds, so a formally empty shell has one too.", "Energies are from the valence-band top, and states are counted down to −17 eV. A shell may have gaps between its marks, so its centre is a mean and needn't be a level. Weight in a distant band can pull a mark far out, and the centre too.", "The shares of the highest filled and the lowest empty state are means over any states that are degenerate with them. Those within 0.3 eV can differ, since a flatter band nearby can outweigh that state.", "The rest of the states lies in shells that aren't named, such as most elements' outer s, or in no orbital, as between the atoms. Most metals' empty p shells aren't projected on, so their neighbours' counts and shares take in part of that weight.", "The d shell of Sc is wide enough to take in part of the neighbours' states, so its weight in the filled states can be too high.", "These states are calculated without spin–orbit coupling, which would split Hf 5d.", "The remaining notes are on the crystal's structure and ground state.", "The gap in r²SCAN is typically 20 to 30% too narrow, by our tests."], "values": {"filled_shells": {"K 3p": {"electrons_per_atom": 6.0, "centre_eV": -13.27, "lower_mark_eV": -13.5, "upper_mark_eV": -12.9}, "Sc 3d": {"electrons_per_atom": 1.6, "centre_eV": null, "lower_mark_eV": null, "upper_mark_eV": -1.2}, "Hf 5d": {"electrons_per_atom": 2.5, "centre_eV": null, "lower_mark_eV": null, "upper_mark_eV": -1.8}, "S 3p": {"electrons_per_atom": 4.9, "centre_eV": -1.97, "lower_mark_eV": -3.3, "upper_mark_eV": -0.7}}, "shares_within_0.3_eV_of_the_valence_band_top_percent": {"S 3p": 95, "Sc 3d": 3, "Hf 5d": 1, "the rest": 2}, "shares_within_0.3_eV_of_the_conduction_band_bottom_percent": {"Sc 3d": 55, "Hf 5d": 24, "S 3p": 10, "the rest": 11}, "shares_of_the_highest_filled_state_percent": {"S 3p": 99, "the rest": 1}, "shares_of_the_lowest_empty_state_percent": {"Sc 3d": 53, "Hf 5d": 27, "S 3p": 8, "the rest": 12}}, "structure": {"cell": {"a": 7.529, "c": 22.228}, "sites": [["K", "9d", 0.5, 0, 0.5], ["Sc", "9e", 0.5, 0, 0], ["Hf", "3a", 0, 0, 0], ["S", "6c", 0, 0, 0.2698], ["S", "18h", 0.1644, 0.8356, 0.0634]], "relaxed_in": "r²SCAN", "starting_structure": "a calculated one from the Alexandria database"}, "ground_state": {"method": "r²SCAN", "program": "our DFT code", "energy_above_hull_meV_per_atom": 1, "magnetic_order": "none"}, "notes_on_the_results": {"notes": ["Part of Sc 3d lies far down, among the s bands, which pull its lower mark down to −8.9 eV, and can pull its centre too, which comes out at −2.52 eV, so neither is given as a value.", "Part of Hf 5d lies far down, among the s bands, which pull its lower mark down to −11.4 eV, and can pull its centre too, which comes out at −3.52 eV, so neither is given as a value.", "The highest energy at which K 3p holds most of the states is −13.11 eV, and the next band begins 0.35 eV above that."]}, "run_times": {"this_property": ["Our DFT code, r²SCAN single point with density of states (15 atoms, 4×4×4 k-mesh, 9×9×9 k-mesh for the density of states): 27 s on 16 vCPUs (Intel Xeon)."]}}